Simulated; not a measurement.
{"formula": "Cd2Re2O7", "space_group": "Fd-3m", "property": "magnetic moments under pressure", "method": {"name": "r²SCAN, from cells of slightly less and more volume with the shape and atoms relaxed, at 0 K", "program": "dft", "known_error": "In our tests of r²SCAN on three strongly magnetic metals, the net moment's fall with pressure was within 12% of the measured one in two of them, but three times too small in YFe₂, and in 29 crystals whose d ln m/d ln V was 1 or more, another meta-GGA found no magnetic order in half, and typically differed by a factor of two in the rest."}, "notes": ["The values leave out spin–orbit coupling.", "The remaining notes are on the crystal's structure and ground state.", "Without a U, r²SCAN can turn an insulating oxide or halide with moments into a metal.", "The magnetic orders were compared without spin–orbit coupling, which is strong on Re, and can change which is lowest.", "r²SCAN can give a metal moments that are too large, or that the real one lacks, and can choose the wrong order."], "caution": "The crystal's structure or ground state is in some doubt; see the notes after the results.", "structure": {"origin_choice": 2, "cell": {"a": 10.232}, "sites": [["Cd", "16c", 0, 0, 0], ["Re", "16d", 0.5, 0.5, 0.5], ["O", "8a", 0.125, 0.125, 0.125], ["O", "48f", 0.4319, 0.125, 0.125]], "relaxed_in": "r²SCAN", "starting_structure": "a measured one from the Crystallography Open Database"}, "values": {"log_moment_slope_with_log_volume": -0.04, "hydrostatic_bulk_modulus_GPa": 183}, "ground_state": {"method": "r²SCAN", "program": "dft", "energy_above_hull_meV_per_atom": 0, "magnetic_order": "antiferromagnetic"}, "notes_on_the_results": {"notes": ["With 2% less and more volume (steps of 0.02 in ln V), and the shape and atoms relaxed, in the same magnetic order, the pressure changes by +3.73 and −3.58 GPa, which is a bulk modulus of 183 GPa.", "The integral of the spin density's size, which is 0.31 μB per atom, changes by +0.21% when squeezed and by +0.06% when stretched, so d ln m/d ln V is −0.04.", "The remaining notes are on the crystal's structure and ground state.", "The Re ions lie on a symmetry axis and, by a rough count from the net moment, may have their d level partly filled, and no run started from a Jahn–Teller distortion that alternates from ion to ion. So r²SCAN could have missed a gap that needs such a distortion, or an order of the orbitals or charges.", "In its magnetic order, a distortion shifts atoms by up to 0.05 Å, which is averaged out in the structure that is given."]}, "run_times": {"this_property": ["r²SCAN relaxation in a fixed cell, 5 runs (44 atoms, 196 k-points, spin-polarised): from 4.3 min (4 steps) to 6.8 min (6 steps) on 16 vCPUs (AMD EPYC), summing to 27 min."]}}